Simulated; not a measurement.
{"film": "amorphous In–Ga–Zn oxide (In:Ga:Zn = 2:2:1)", "defect": "one added H", "series": "Added H atoms in amorphous In–Ga–Zn oxide (In:Ga:Zn = 2:2:1), from site to site", "method": "Plane-wave PAW DFT in our DFT code, at the one k-point (¼, ¼, ¼) and at the film's own fixed lattice. r²SCAN found the structures, with the middle of a smooth cutoff at 330 eV in the searches and then at 540 eV. HSE06, DD-PBE0 and HISS are single points at those structures, at 510 eV. DD-PBE0 has 1/ε∞ = 0.278 of exact exchange, by the film's calculated ε∞, and HISS is a double range-separated hybrid. An even number of electrons was relaxed without spin, and then tested for a lower magnetic state in r²SCAN, but in the hybrids only at saddles with a narrow gap. \"HSE06, relaxed\" is no single point, but has each structure converged again in HSE06. At each charge DFT relaxed starting structures about the site, and for a full shell that stayed there a learned potential proposed more. The lowest form at the site was taken, which needn't be the lowest in the cell. Where hops were searched, it then settled, step by step, into any lower minimum that it reaches with its electrons kept, either over less than 0.2 eV or, if that minimum is no hop away, by a way no higher than its lowest hop. Values are for the settled form unless they say otherwise. H was searched throughout one sphere, of radius 3.5 Å about an O, so its forms lie at different places. At +1 it's a hydroxyl. At −1 it was searched as H⁻ on metal, and separately as a hydroxyl beside two electrons that metals trap within 4.2 Å of the H, and a level takes the lower of those in each method unless it says otherwise. That second search mostly began by drawing two metals together as the O between them made way. It had no learned potential, hops or settling, so how fast its form arises is unknown, and charge 0 wasn't started from it. A hop moves an O or H by over 1.5 Å to another site, or changes what an H is bonded to. It keeps any trapped electrons at every minimum and saddle on its way, and in r²SCAN has a barrier back of at least 0.15 eV. Its barrier is r²SCAN's highest saddle over the start, with no zero-point energy or correction for images. Where it has several, those within 0.1 eV of that one were tested too, and some lower ones, as where its prefactor is large. Its rate adds the waiting time over any of them that lengthens the wait by a quarter or more in some method. An untested one may still be the slowest. A rate is along that one way, and counts no time in any minimum but the start. A hop's end may fall further. A single hop may be undone, so these aren't the activation energies of diffusion. Climbing-image nudged elastic bands (NEBs) ran towards the likeliest neighbouring minima. A saddle was sought at each hump, and any that converged was relaxed down both sides, until saddles, or NEBs with no hump, joined the two ends, or a few rounds had run. The lowest hops found are given, with each sort of end in turn. Rates are from harmonic transition-state theory with quantum modes and no thermal expansion, times Skodje and Truhlar's tunnelling factor for a parabolic barrier. A prefactor is one saddle's rate divided by exp(−barrier/kT), so it includes the zero-point energy, which the barrier leaves out. Every method's rate has r²SCAN's prefactor, in which any other mode within 15 cm⁻¹ of zero counts as 15. The modes are the whole cell's, at the lower cutoff. Structures and charges are r²SCAN's. In, Ga and Zn count as bonded to O within 2.65, 2.35 and 2.5 Å, and to H within 2.45, 2.2 and 2.25. A bond to O is broken or made if it passes that by 0.15 Å on both sides. Coordinates are in Å from the O, the vacant site, the H or the middle of two H.", "film's_making": "The film is modelled by 8 cubic, periodic and stoichiometric cells of 168 atoms, with no surface and no hydrogen of their own. A learned potential cooled each from a melt, at 10 K/ps from 1,900 to 700 K, at no pressure. r²SCAN relaxed the cells to zero pressure, though a cube keeps a shear stress of about 1 GPa, and aged them: it put a vacancy (neutral, and +2) or a proton at each O, or a hydride beside each metal atom, relaxed, undid that and relaxed again, and kept any form that was over 0.04 eV lower with no O–O or metal–metal bond. A wider search can still find lower ones. A sputtered or ALD film isn't made so, and its structure may differ.", "known_errors": "At 34 sites r²SCAN's search was repeated with twice the effort and another seed. Of their 50 lowest barriers, 37 stayed within 0.05 eV. The rest moved by a median of 24%, and three several-fold, mostly as the defect began in another form. At the full cutoff and with opposite finite differences, 12 hops' r²SCAN prefactors moved by 0.08 of a decade (root mean square; 20%), but the harmonic approximation itself wasn't tested. Converged again in cells eight times as large, in r²SCAN at the lower cutoff, 61 barriers moved by 0.10 eV (root mean square; 12% of their mean), and most where the defect rearranges the film widely. Nine more had saddles whose filled level lay over r²SCAN's conduction edge or within 0.3 eV of it, and at least four of those ionised. Even with their electrons kept at the defect, the nine fell by 25% on average (17% in HSE06 at those structures), and two by over 75%. At the same structures, 31 r²SCAN barriers differed in VASP by 0.05 eV (root mean square; 6%). Against the RPA at the same structures, 36 barriers of defects with H were on average 12% lower in r²SCAN, and 7 to 8% in HSE06 and DD-PBE0, while HISS's scattered by 12%. For 24 of bare vacancies, the root mean square difference was 5% in HSE06 and DD-PBE0, 10% in r²SCAN and 14% in HISS. ", "lab_check": "We found no measurement of single hops in a film, or of H⁻'s, so only H⁺'s long-range diffusion was tested. For H⁺ in crystalline In₂O₃, HSE06's diffusivity at 450 °C was 6 times the measured one, within our bar of 30 times, but its activation energy was 44% (0.21 eV) too high, which misses our bar of 25%. In amorphous InGaZnO₄, HSE06's diffusivity (a geometric mean of eight cells) was off from four measured ones by a factor of 12 (from the logarithms' root mean square), within the bar of 30, being about 12 times too low at 100 °C and 19 times too high at 400. Its activation energy was 54% (0.44 eV) over the slope through those four, which misses the bar of 25%, and the other methods' were 46 to 68% over. The search was widened after the first comparison, in which HSE06 had a factor of 14 and 61%. The four are from one study, by way of a later paper's figure, of films rich in H whose ratio we took to be 1:1:1, and don't lie on one line: deuterium's slope up to 200 °C is 0.89 eV, and H's from 300 °C is 1.29. In crystalline ZnO, where we set no bar as measured slopes disagree, HSE06's diffusivity at 300 °C was about 85 times two measured ones, which traps may lower. Models of films' anneals and transistors' drift that were built on like calculations have missed their tests against measurements.", "cell": {"atoms": "In28 Ga28 Zn14 O98", "side_Å": 13.07, "film's_density_g/cm³": 5.88}, "site": "cell 4, site 114, an O that was chosen at random, apart from its cell's others", "charges": [{"charge": "+1", "start": {"hydrogen_is": "a hydroxyl", "hydrogen": [{"nearest_O_Å": 1.01, "next_O_Å": 1.49, "between_those_O_Å": 2.49, "nearest_O's_metals": "Ga at 1.82 Å (4 O), In at 2.13 Å (6 O)", "Bader_charge_e": 0.62}]}, "search": "17 relaxations at neighbouring places, 27 NEBs and 35 saddles", "hops": [{"hop": "the proton moves to another O", "saddles_on_the_way": 2, "at_the_highest": "H turns on its O", "H_moves_Å": [3.39], "film's_change": {"furthest_move": "Zn by 0.57 Å", "move_over_0.5_Å": "1 Zn and 1 O", "bonds_made": "2 Zn–O"}, "saddle": {"its_unstable_mode_moves_most": "H", "hydrogen": [{"nearest_O_Å": 0.968, "next_O_Å": 2.07, "between_those_O_Å": 2.65, "nearest_O's_metals": "Ga at 1.85 Å (4 O), In at 2.22 Å (6 O), Zn at 2.43 Å (5 O)", "Bader_charge_e": 0.56}], "atoms_within_3.5_Å_of_the_moving_H_xyz": "H 0.00 0.00 0.00; O -0.59 0.72 0.27; O 1.11 0.29 -1.72; O 1.94 0.01 0.83; Ga -1.61 -0.31 1.42; In 1.28 1.91 0.23; Ga 1.98 -0.98 -0.70; Zn -0.91 0.46 -2.12; O -0.72 -1.82 1.92; O 1.15 -2.63 -0.74; O -2.94 -0.72 0.19; O -1.60 -1.40 -2.28; O -2.25 1.80 -1.71; O 0.32 3.27 -0.96; O -1.64 0.64 2.98", "imaginary_wavenumber_cm⁻¹": 242}, "end": {"hydrogen_is": "a hydroxyl", "hydrogen": [{"nearest_O_Å": 0.989, "next_O_Å": 1.84, "between_those_O_Å": 2.82, "nearest_O's_metals": "Ga at 1.91 Å (4 O), In at 2.19 Å (6 O), In at 2.34 Å (6 O)", "Bader_charge_e": 0.61}]}, "end_over_the_start_eV": {"r²SCAN": 0.23, "HSE06": 0.27, "DD-PBE0": 0.28, "HISS": 0.36, "HSE06, relaxed": 0.26}, "barrier_eV": {"r²SCAN": 0.69, "HSE06": 0.72, "DD-PBE0": 0.72, "HISS": 0.77, "HSE06, relaxed": 0.72}, "barrier's_range_across_methods": {"eV": 0.09, "percent_of_their_mean": 12}, "zero-point_change_eV": -0.03, "other_saddles_that_slow_it": [{"over_r²SCAN's_highest_eV": {"r²SCAN": -0.06, "HSE06": -0.07, "DD-PBE0": -0.06, "HISS": -0.02}, "imaginary_wavenumber_cm⁻¹": 756, "zero-point_change_eV": -0.11, "prefactor_THz": {"100 °C": 400.0, "250 °C": 190.0, "400 °C": 130.0}}], "rates": {"100 °C": {"prefactor_THz": 42.0, "log10_of_the_rate_per_second": {"r²SCAN": 4.3, "HSE06": 3.9, "DD-PBE0": 3.9, "HISS": 3.1, "HSE06, relaxed": 4.0}, "range_in_decades": 1.2, "H's_rate_over_D's": 1.0}, "250 °C": {"prefactor_THz": 46.0, "log10_of_the_rate_per_second": {"r²SCAN": 7.0, "HSE06": 6.7, "DD-PBE0": 6.7, "HISS": 6.1, "HSE06, relaxed": 6.7}, "range_in_decades": 0.9, "H's_rate_over_D's": 1.1}, "400 °C": {"prefactor_THz": 50.0, "log10_of_the_rate_per_second": {"r²SCAN": 8.5, "HSE06": 8.3, "DD-PBE0": 8.3, "HISS": 7.8, "HSE06, relaxed": 8.3}, "range_in_decades": 0.7, "H's_rate_over_D's": 1.1}}, "notes": ["Its rates, and H's over D's (in r²SCAN), count the other saddle given too, while the barrier and the prefactor beside them are those of r²SCAN's highest alone. A height over it is from single points at both saddles, as the search left them, with spin tested only at a narrow gap. Relaxed HSE06 takes HSE06's."]}, {"hop": "the proton moves to another O", "saddles_on_the_way": 2, "H_moves_Å": [2.66], "film's_change": {"furthest_move": "Zn by 0.59 Å", "move_over_0.5_Å": "1 Zn and 2 O", "bonds_broken": "1 Zn–O", "bonds_made": "2 Zn–O"}, "saddle": {"its_unstable_mode_moves_most": "H", "hydrogen": [{"nearest_O_Å": 1.109, "next_O_Å": 1.38, "between_those_O_Å": 2.44, "nearest_O's_metals": "Ga at 1.89 Å (4 O), Ga at 1.93 Å (4 O)", "Bader_charge_e": 0.61}], "atoms_within_3.5_Å_of_the_moving_H_xyz": "H 0.00 0.00 0.00; O -0.27 1.07 -0.01; O 0.64 -1.15 -0.41; Ga -0.05 0.88 -1.92; Ga 0.84 1.67 1.40; Ga 0.12 -2.61 0.50; O 1.79 0.96 -1.85; O 2.27 0.48 1.51; In 2.64 -0.53 -0.65; O -0.82 -0.59 -2.68; O -0.03 -1.92 2.23; O -2.74 0.84 -0.96; Zn -2.13 -1.61 -1.75; O -0.01 1.30 3.00; O -2.51 -0.62 2.11; Ga -3.40 -0.14 0.57; O -1.30 -3.14 -0.65", "imaginary_wavenumber_cm⁻¹": 304}, "end": {"hydrogen_is": "a hydroxyl", "hydrogen": [{"nearest_O_Å": 1.016, "next_O_Å": 1.59, "between_those_O_Å": 2.54, "nearest_O's_metals": "Ga at 1.93 Å (4 O), Ga at 1.96 Å (4 O)", "Bader_charge_e": 0.63}]}, "end_over_the_start_eV": {"r²SCAN": 0.55, "HSE06": 0.59, "DD-PBE0": 0.61, "HISS": 0.7, "HSE06, relaxed": 0.58}, "barrier_eV": {"r²SCAN": 0.8, "HSE06": 0.84, "DD-PBE0": 0.85, "HISS": 0.93, "HSE06, relaxed": 0.83}, "barrier's_range_across_methods": {"eV": 0.13, "percent_of_their_mean": 15}, "zero-point_change_eV": -0.09, "rates": {"100 °C": {"prefactor_THz": 190.0, "log10_of_the_rate_per_second": {"r²SCAN": 3.4, "HSE06": 3.0, "DD-PBE0": 2.8, "HISS": 1.7, "HSE06, relaxed": 3.1}, "range_in_decades": 1.7, "H's_rate_over_D's": 2.1}, "250 °C": {"prefactor_THz": 97.0, "log10_of_the_rate_per_second": {"r²SCAN": 6.2, "HSE06": 5.9, "DD-PBE0": 5.8, "HISS": 5.0, "HSE06, relaxed": 6.0}, "range_in_decades": 1.2, "H's_rate_over_D's": 1.7}, "400 °C": {"prefactor_THz": 68.0, "log10_of_the_rate_per_second": {"r²SCAN": 7.8, "HSE06": 7.6, "DD-PBE0": 7.5, "HISS": 6.9, "HSE06, relaxed": 7.6}, "range_in_decades": 1.0, "H's_rate_over_D's": 1.5}}}, {"hop": "the proton moves to another O", "saddles_on_the_way": 1, "H_moves_Å": [2.16], "film's_change": {"furthest_move": "Zn by 0.89 Å", "move_over_0.5_Å": "1 Zn, 1 Ga and 1 O", "bonds_broken": "1 Ga–O and 1 Zn–O", "bonds_made": "1 Ga–O and 1 Zn–O"}, "saddle": {"its_unstable_mode_moves_most": "H", "hydrogen": [{"nearest_O_Å": 1.126, "next_O_Å": 1.31, "between_those_O_Å": 2.43, "nearest_O's_metals": "Ga at 1.86 Å (4 O), Zn at 2.27 Å (4 O), In at 2.28 Å (5 O)", "Bader_charge_e": 0.6}], "atoms_within_3.5_Å_of_the_moving_H_xyz": "H 0.00 0.00 0.00; O 0.73 -0.34 -0.78; O -0.72 0.52 0.97; Zn -1.38 0.00 -1.55; In 1.11 1.54 1.27; Ga 1.77 -1.45 0.29; O 1.79 -0.39 1.76; Ga -1.51 -0.66 2.10; O 0.23 2.83 -0.10; O -1.79 -1.87 -1.49; O -2.51 1.41 -0.92; O -0.32 1.23 -2.76; Ga -1.61 2.75 -0.08; In 1.24 -0.19 -3.00; O 1.03 -3.13 0.14; O -3.00 -1.15 1.05; Zn -0.16 -3.06 -1.50", "imaginary_wavenumber_cm⁻¹": 309}, "end": {"hydrogen_is": "a hydroxyl", "hydrogen": [{"nearest_O_Å": 0.977, "next_O_Å": 1.97, "between_those_O_Å": 2.79, "nearest_O's_metals": "Ga at 1.89 Å (4 O), In at 2.26 Å (5 O), In at 2.62 Å (6 O)", "Bader_charge_e": 0.59}]}, "end_over_the_start_eV": {"r²SCAN": 0.63, "HSE06": 0.6, "DD-PBE0": 0.6, "HISS": 0.59, "HSE06, relaxed": 0.59}, "barrier_eV": {"r²SCAN": 0.83, "HSE06": 0.85, "DD-PBE0": 0.86, "HISS": 0.94, "HSE06, relaxed": 0.84}, "barrier's_range_across_methods": {"eV": 0.11, "percent_of_their_mean": 13}, "zero-point_change_eV": -0.12, "rates": {"100 °C": {"prefactor_THz": 990.0, "log10_of_the_rate_per_second": {"r²SCAN": 3.8, "HSE06": 3.6, "DD-PBE0": 3.3, "HISS": 2.3, "HSE06, relaxed": 3.6}, "range_in_decades": 1.5, "H's_rate_over_D's": 2.3}, "250 °C": {"prefactor_THz": 440.0, "log10_of_the_rate_per_second": {"r²SCAN": 6.7, "HSE06": 6.5, "DD-PBE0": 6.3, "HISS": 5.6, "HSE06, relaxed": 6.5}, "range_in_decades": 1.1, "H's_rate_over_D's": 1.8}, "400 °C": {"prefactor_THz": 290.0, "log10_of_the_rate_per_second": {"r²SCAN": 8.3, "HSE06": 8.1, "DD-PBE0": 8.0, "HISS": 7.4, "HSE06, relaxed": 8.2}, "range_in_decades": 0.9, "H's_rate_over_D's": 1.6}}}]}, {"charge": "−1", "start": {"hydrogen_is": "H on metal", "hydrogen": [{"nearest_O_Å": 2.739, "its_metals": "Ga at 1.57 Å (3 O)", "Bader_charge_e": -0.42}]}, "search": "41 relaxations at neighbouring places, 30 NEBs and 36 saddles", "hops": [{"hop": "from H on metal to a hydroxyl", "saddles_on_the_way": 2, "H_moves_Å": [3.06], "film's_change": {"furthest_move": "Ga by 1.01 Å", "move_over_0.5_Å": "1 Ga", "bonds_broken": "1 In–O and 1 Ga–O"}, "saddle": {"its_unstable_mode_moves_most": "H", "hydrogen": [{"nearest_O_Å": 1.342, "next_O_Å": 2.69, "between_those_O_Å": 3.58, "nearest_O's_metals": "Ga at 1.81 Å (4 O), Zn at 1.94 Å (4 O)", "its_metals": "Ga at 1.74 Å (3 O), Zn at 2.22 Å (4 O)", "Bader_charge_e": 0.07}], "atoms_within_3.5_Å_of_the_moving_H_xyz": "H 0.00 0.00 0.00; O -0.59 0.45 -1.12; Ga 1.02 -0.25 1.39; Zn -2.07 0.81 0.08; Ga 0.25 -0.86 -2.05; O 1.58 1.60 1.48; O 2.09 -0.90 -1.82; O -1.25 2.67 0.21; O -2.57 -1.65 -0.83; O -2.81 -0.13 1.58; O 0.38 -0.64 3.15; Zn -0.03 3.01 -1.37; O 2.57 -1.40 1.55; O 1.06 -3.24 -0.53; In -0.09 2.75 2.09; Zn -1.59 -0.78 2.96", "imaginary_wavenumber_cm⁻¹": 1084}, "end": {"hydrogen_is": "a hydroxyl", "hydrogen": [{"nearest_O_Å": 0.97, "next_O_Å": 2.14, "between_those_O_Å": 3.02, "nearest_O's_metals": "Zn at 1.98 Å (4 O), Ga at 2.02 Å (3 O)", "Bader_charge_e": 0.58}], "trapped_electrons": {"of_the_highest_filled_level": "Ga with 3 O has 23% (and gains 0.72 e), Ga with 3 O has 16% (and gains 0.43 e)", "closest_of_those_metals": "Ga–Ga at 2.56 Å, against 3.09 in the perfect film"}}, "end_over_the_start_eV": {"r²SCAN": 0.1, "HSE06": -0.03, "DD-PBE0": -0.02, "HISS": 0.03, "HSE06, relaxed": -0.03}, "barrier_eV": {"r²SCAN": 1.14, "HSE06": 1.1, "DD-PBE0": 1.12, "HISS": 1.23, "HSE06, relaxed": 1.09}, "barrier's_range_across_methods": {"eV": 0.14, "percent_of_their_mean": 12}, "zero-point_change_eV": -0.05, "rates": {"100 °C": {"prefactor_THz": 200.0, "log10_of_the_rate_per_second": {"r²SCAN": -1.1, "HSE06": -0.5, "DD-PBE0": -0.9, "HISS": -2.4, "HSE06, relaxed": -0.5}, "range_in_decades": 1.9, "H's_rate_over_D's": 3.0}, "250 °C": {"prefactor_THz": 94.0, "log10_of_the_rate_per_second": {"r²SCAN": 3.0, "HSE06": 3.4, "DD-PBE0": 3.1, "HISS": 2.1, "HSE06, relaxed": 3.4}, "range_in_decades": 1.4, "H's_rate_over_D's": 2.0}, "400 °C": {"prefactor_THz": 68.0, "log10_of_the_rate_per_second": {"r²SCAN": 5.3, "HSE06": 5.6, "DD-PBE0": 5.4, "HISS": 4.6, "HSE06, relaxed": 5.6}, "range_in_decades": 1.1, "H's_rate_over_D's": 1.7}}}, {"hop": "H moves among the metals", "saddles_on_the_way": 2, "H_moves_Å": [2.48], "film's_change": {"furthest_move": "O by 2.29 Å", "move_over_0.5_Å": "2 O and 1 Ga", "bonds_broken": "1 In–O and 1 Zn–O", "bonds_made": "1 In–O, 2 Ga–O and 1 Zn–O"}, "saddle": {"its_unstable_mode_moves_most": "O", "hydrogen": [{"nearest_O_Å": 2.35, "its_metals": "Ga at 1.67 Å (3 O), Zn at 2.06 Å (4 O), Zn at 2.09 Å (5 O), In at 2.33 Å (5 O)", "Bader_charge_e": -0.47}], "moving_O's_metals": "Ga at 1.77 Å (4 O), Zn at 1.91 Å (5 O)", "atoms_within_3.5_Å_of_the_moving_O_xyz": "O 0.00 0.00 0.00; Ga 0.57 -1.22 -1.15; Zn -1.69 0.24 0.87; H -0.28 0.05 2.41; Zn 0.23 2.51 -0.57; O -1.07 2.25 0.93; Ga 1.31 -0.45 2.42; O 2.42 -1.32 -1.08; O -2.28 -1.91 -0.03; O 0.65 -0.60 -2.98; O 2.19 2.27 -0.65; O 1.89 1.29 2.27; O -0.10 -2.84 -1.78; O -0.44 2.29 -2.43", "imaginary_wavenumber_cm⁻¹": 195}, "end": {"hydrogen_is": "H on metal", "hydrogen": [{"nearest_O_Å": 2.393, "its_metals": "In at 1.80 Å (5 O), Zn at 2.03 Å (5 O), Zn at 2.07 Å (4 O)", "Bader_charge_e": -0.46}]}, "end_over_the_start_eV": {"r²SCAN": 0.14, "HSE06": 0.04, "DD-PBE0": 0.04, "HISS": 0.09, "HSE06, relaxed": 0.04}, "barrier_eV": {"r²SCAN": 1.17, "HSE06": 1.06, "DD-PBE0": 1.06, "HISS": 1.1, "HSE06, relaxed": 1.07}, "barrier's_range_across_methods": {"eV": 0.11, "percent_of_their_mean": 10}, "zero-point_change_eV": 0.01, "rates": {"100 °C": {"prefactor_THz": 3.4, "log10_of_the_rate_per_second": {"r²SCAN": -3.2, "HSE06": -1.8, "DD-PBE0": -1.8, "HISS": -2.3, "HSE06, relaxed": -1.9}, "range_in_decades": 1.4, "H's_rate_over_D's": 1.1}, "250 °C": {"prefactor_THz": 3.7, "log10_of_the_rate_per_second": {"r²SCAN": 1.3, "HSE06": 2.3, "DD-PBE0": 2.3, "HISS": 2.0, "HSE06, relaxed": 2.3}, "range_in_decades": 1.0, "H's_rate_over_D's": 1.1}, "400 °C": {"prefactor_THz": 3.7, "log10_of_the_rate_per_second": {"r²SCAN": 3.8, "HSE06": 4.6, "DD-PBE0": 4.6, "HISS": 4.4, "HSE06, relaxed": 4.6}, "range_in_decades": 0.8, "H's_rate_over_D's": 1.1}}}]}], "note_on_the_runs": "A run of rough relaxations has up to four, with the time of all and the steps of the longest.", "run_times": ["rough r²SCAN relaxations of a search, in our DFT code, 17 runs (169 atoms): 62 to 604 s each on 8 vCPUs (AMD EPYC).", "rough r²SCAN bands, with their saddles and descents, in our DFT code, 57 runs (169 atoms): 165 to 2,745 s each on 8 vCPUs (AMD EPYC, Intel Xeon).", "r²SCAN saddle search and single point, in our DFT code, 5 runs (169 atoms): 306 to 344 s each on 8 vCPUs (AMD EPYC).", "single points in HSE06, DD-PBE0, HISS, with the search for lower states, in our DFT code, 10 runs (169 atoms): 38 to 110 s each on one H200.", "HSE06 saddle search and single point, in our DFT code, 5 runs (169 atoms): 27 to 42 s each on one H200.", "r²SCAN relaxation and single point, in our DFT code, 5 runs (169 atoms): 193 to 294 s each on 8 vCPUs (AMD EPYC, Intel Xeon).", "HSE06 relaxation and single point, in our DFT code, 5 runs (169 atoms): 22 to 42 s each on one H200.", "the whole cell's rough r²SCAN force constants, by finite differences, in our DFT code, 7 runs (169 atoms): 170 to 202 s each on one H200.", "the whole cell's rough r²SCAN force constants, by finite differences, in our DFT code (169 atoms): 182 s on one H100.", "single points in r²SCAN, HSE06, DD-PBE0, HISS, with the search for lower states, in our DFT code, 2 runs (169 atoms): 45 to 48 s each on one H100."]}